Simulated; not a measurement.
{"formula": "Hf3Zr2NbN6", "space_group": "C2/m", "property": "electric field gradients and quadrupole couplings", "method": {"name": "r²SCAN", "program": "dft", "known_error": "In our tests on 74 crystals, 83 quadrupole couplings of various elements lay typically 10% from the measured ones, and within 25% four times in five, though small ones can be far off."}, "notes": ["The gradients are for atoms at rest. Vzz is the tensor's principal value of largest size. A coupling is the size of eQVzz/h, for the isotope's tabulated quadrupole moment Q (Stone, IAEA, INDC(NDS)-0833, 2021). A site's number counts its element's sites in the structure's order.", "Spin–orbit coupling is left out, which can move the gradients at and beside Hf. In our tests it moved some heavy elements' by next to nothing, and Bi's in Bi₂Se₃ by over half."], "caution": "Some of these results are doubtful; see the notes after them.", "values": {"sites": {"Hf1": {"Vzz_1e21_V_per_m2": 3.37, "asymmetry": 0.55, "isotope": "177Hf", "quadrupole_coupling_size_MHz": 275, "highest_NQR_line_MHz": 57.0}, "Hf2": {"Vzz_1e21_V_per_m2": 2.9, "asymmetry": 0.19, "isotope": "177Hf", "quadrupole_coupling_size_MHz": 236, "highest_NQR_line_MHz": 50.4}, "Zr": {"Vzz_1e21_V_per_m2": -1.41, "asymmetry": 0.09, "isotope": "91Zr", "quadrupole_coupling_size_MHz": 5.98, "highest_NQR_line_MHz": 1.79}, "Nb": {"Vzz_1e21_V_per_m2": -0.51, "asymmetry": 0.24, "Vzz_axis": "along c", "isotope": "93Nb", "quadrupole_coupling_size_MHz": 3.93, "highest_NQR_line_MHz": 0.652}, "N1": {"Vzz_1e21_V_per_m2": 1.06, "asymmetry": 0.38, "isotope": "14N", "quadrupole_coupling_size_MHz": 0.523, "highest_NQR_line_MHz": 0.441}, "N2": {"Vzz_1e21_V_per_m2": 1.04, "asymmetry": 0.19, "isotope": "14N", "quadrupole_coupling_size_MHz": 0.515, "highest_NQR_line_MHz": 0.411}}}, "structure": {"cell": {"a": 5.542, "b": 9.587, "c": 5.565, "beta": 109.22}, "sites": [["Hf", "2a", 0, 0, 0], ["Hf", "4g", 0, 0.3361, 0], ["Zr", "4h", 0, 0.1661, 0.5], ["Nb", "2d", 0, 0.5, 0.5], ["N", "4i", 0.2505, 0, 0.7619], ["N", "8j", 0.2441, 0.169, 0.238]], "relaxed_in": "r²SCAN", "starting_structure": "a calculated one from the Alexandria database"}, "ground_state": {"method": "r²SCAN", "program": "dft", "energy_above_hull_meV_per_atom": 60, "magnetic_order": "none"}, "notes_on_the_results": {"notes": ["At Nb, a coarser mesh of k-points changes the gradient by 21%.", "By Löwdin's projections, Nb's d orbitals hold 4.09 electrons, and dxy + dx²−y² − (dxz + dyz)/2 − dz² is +0.01, with z along the axis of Vzz. These counts move charge from anions to cations, so they compare only between sites with like neighbours, and to about 0.03 electron. A positive imbalance makes Vzz more positive, but uneven p orbitals, which aren't counted, often outweigh it.", "At Hf1, Hf2, Zr, N1 and N2, a coarser mesh of k-points may change the gradient by up to a quarter, or by 0.04 × 10²¹ V/m² where it is small."]}, "run_times": {"this_property": ["r²SCAN single point with electric field gradients, 2 runs (12 atoms): 12 s (648 k-points) and 26 s (1,584 k-points) on 16 vCPUs (AMD EPYC).", "r²SCAN single point (12 atoms, 648 k-points): 20 s on 16 vCPUs (AMD EPYC).", "Together these used 15 vCPU-minutes."]}}